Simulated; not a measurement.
{"formula": "PrRuO3", "space_group": "Pnma", "property": "Bader charges", "method": {"name": "r²SCAN, with Bader's analysis of the density", "program": "our DFT code", "known_error": "In our tests on ten compounds of lanthanides with 4f in the core, our DFT code's charge on the lanthanide was 0.03 to 0.08 e higher than VASP's, and no other element's differed by more."}, "notes": ["A Bader charge is not an oxidation state: in a salt it's usually smaller, and in an alloy it also counts how the atoms share the space.", "Our own script averages the atoms' charges, and gives any maximum of the density on a bond between two like atoms of a non-metal or metalloid to those atoms.", "The remaining notes are on the crystal's structure and ground state.", "Pr is calculated as trivalent, with its 4f electrons held in the core, so their moment and levels are left out. Its PAW file is pslibrary's, regenerated with an added f projector that was set by agreement with VASP.", "Pr's filled 4f level can really lie above the anions' bands, and narrow the gap greatly.", "r²SCAN can choose the wrong magnetic order, or give one to a crystal that really has none."], "caution": "The crystal's structure or ground state is in some doubt; see the notes after the results.", "structure": {"cell": {"a": 6.017, "b": 7.743, "c": 5.332}, "sites": [["Pr", "4c", 0.0731, 0.25, 0.4723], ["Ru", "4a", 0, 0, 0], ["O", "4c", 0.4589, 0.25, 0.6011], ["O", "8d", 0.1953, 0.5472, 0.688]], "relaxed_in": "r²SCAN", "starting_structure": "a calculated one from the Materials Project"}, "values": {"mean_charges_e": {"Pr": 2.21, "Ru": 1.45, "O": -1.22}, "mean_basin_volumes_Å3": {"Pr": 15.9, "Ru": 11.8, "O": 11.4}}, "ground_state": {"method": "r²SCAN", "program": "our DFT code", "energy_above_hull_meV_per_atom": 49, "magnetic_order_without_4f_moments": "antiferromagnetic"}, "notes_on_the_results": {"notes": ["The remaining notes are on the crystal's structure and ground state.", "Against the structure on which the magnetic orders were first compared, the lowest one's relaxation shifts atoms by up to 0.06 Å.", "Without a U, the gap in r²SCAN of a compound with moments on an open d shell can be several times too narrow.", "The ground state leaves out spin–orbit coupling, which is strong on Ru, and can change or remove the moments, and with them the order and any gap."]}, "run_times": {"this_property": ["Our DFT code, r²SCAN single point with Bader charges (20 atoms, 192 k-points, spin-polarised): 57 s on 16 vCPUs (AMD EPYC)."]}}